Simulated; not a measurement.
{"material": "SrHfO₃/KTa₀.₅Nb₀.₅O₃ on KTa₀.₅Nb₀.₅O₃(001)", "family": "junctions of perovskite oxides", "design": {"substrate": "KTa0.5Nb0.5O3", "face": "001", "first": "SrHfO3", "second": "KTa0.5Nb0.5O3"}, "junction": "SrHfO₃/KTa₀.₅Nb₀.₅O₃ on KTa₀.₅Nb₀.₅O₃(001)", "structure": "perovskite", "substrate": "KTa₀.₅Nb₀.₅O₃", "face": "(001)", "method": {"program": "dft", "version": "0.2.0 for most permittivities and relaxations of superlattices", "settings": "PAW at 520 eV. Each layer is relaxed in r²SCAN as a strained bulk crystal. Its band edges are those of a dielectric-dependent hybrid, which is PBE0 with its share of exact exchange set once to the inverse of the layer's electronic permittivity in r²SCAN. r²SCAN adds the shifts from a finer k-mesh and from spin–orbit coupling. The potentials at the atoms of an r²SCAN superlattice line up the two layers, whose middles are held while the interfaces relax, and the barriers are the mean of its two interfaces'."}, "check_against_measurements": {"summary": "The barrier for holes was compared with five measured junctions (Schafranek et al., 2011; Treske et al., 2015; Baniecki et al., 2017; Kim et al., 2019; Hoffmann et al., 2026), which are too few for a verdict. Two of the five are photoemission values that their authors think 0.3 and 0.4 eV too small, and two more junctions were left out since laboratories disagree. Its mean error was 0.58 eV in a value, more than the measured values' mean size of 0.34 eV, and 0.43 eV in a change between two junctions, which beats predicting no change (0.73 eV) only through one of the five. Two barriers calculated as 1.1 eV were measured as 0.16 and 0.30 eV, and one calculated as −0.54 eV as 0.15 eV. HSE06, which hadn't been chosen beforehand, did better on the same five, with 0.37 eV in a value and 0.16 eV in a change. The barrier for electrons did worse than predicting no change, with a mean error of 1.2 eV on six junctions, whose values were derived from valence offsets and gaps, or from tunnelling fits that their authors call underestimates (Kim et al., 2017 and 2019; Cho et al., 2021). Alloys and the gaps are unchecked.", "properties": {"barrier for holes": {"bar": "missed, with too few cases, an error in a change of 0.43 eV, against a bar of 0.35 and 0.73 for predicting no change, and an error in a value of 0.58 eV, against a bar of 0.17", "least_change_taken_as_resolved": "0.75 eV"}}, "failed": {"barrier for electrons": "an error in a change of 0.83 eV, against a bar of 0.13 and 0.27 for predicting no change"}}, "warnings": "An alloy is one small ordered cell, the interfaces are undoped, and the atoms don't vibrate. Whether a layer could be grown, or would relax its strain, separate or take another structure, is untested. Each bulk layer keeps a centre of inversion, so a ferroelectric is calculated unpolarised. The superlattice's free planes can polarise. In five junctions with a titanate, barring their moves in the plane changed the r²SCAN line-up by up to 0.05 eV. Relaxed in the DFT code's r²SCAN, eleven alloys' lattice constants lay from 0.1% below to 0.8% above the interpolated ones, so an alloy's strains can be out by that much. Two B cations in equal amounts are in rock-salt order, whose gap may be far from a random alloy's. The layers share an AO plane at one interface and a BO₂ plane at the other, and the barriers are the mean of the two. Those planes leave no charge even where the cations' valences differ, so any electron gas is left out.", "definitions": "The barrier for electrons is the second layer's conduction edge less the first's, and that for holes is the first's valence edge less the second's. Of the four methods, the last is the result, and the only one that the check against measurements speaks of. The substrate only sets the lattice in the plane. Strain is positive under tension, against a lattice that in an alloy is interpolated linearly between calculated ones.", "barriers_from_the_first_layer_into_the_second_eV": {"r²SCAN": {"electrons": -2.49, "holes": 0.047}, "HSE06": {"electrons": -2.593, "holes": -0.013}, "dielectric-dependent hybrid": {"electrons": -2.748, "holes": -0.337}, "that hybrid with spin–orbit coupling": {"electrons": -2.742, "holes": -0.284}}, "calculated_alignment": "straddling (type I)", "layers": [{"material": "SrHfO₃", "is_an_ordered_model_of_an_alloy": false, "strains_along_the_cell_vectors_in_the_plane_percent": [-2.3, -2.3], "principal_strains_in_the_plane_percent": [-2.3, -2.3], "strain_along_the_growth_percent": 2.36, "mean_bonds_A": {"Hf–O": 2.066}, "mean_B_O_B_angles_degrees": {"in the plane": 153.0, "across the plane": 177.0}, "electronic_permittivity_r2scan": 4.1, "share_of_exact_exchange": 0.244, "orbitals_of_the_edges_r2scan": {"valence": {"O 2p": 0.98, "Hf 5p": 0.008, "Hf 4f": 0.01}, "conduction": {"O 2p": 0.034, "Hf 5d": 0.963}}, "gap_eV": {"r²SCAN": 4.686, "HSE06": 5.766, "dielectric-dependent hybrid": 6.457, "that hybrid with spin–orbit coupling": 6.315}, "structure_before_relaxing_A": {"symbols": ["O", "O", "O", "O", "O", "O", "O", "O", "O", "O", "O", "O", "Hf", "Hf", "Hf", "Hf", "Sr", "Sr", "Sr", "Sr"], "cell": [[5.647, 0.0, 0.0], [0.0, 5.647, 0.0], [0.0, 0.0, 8.288972]], "positions": [[1.270575, 1.552925, -0.207228], [4.094075, 1.270575, 0.207228], [1.552925, 4.376425, -0.207228], [4.376425, 4.094075, 0.207228], [0.282345, 0.0, 2.072243], [2.541155, 2.8235, 2.072243], [1.552925, 1.270575, 4.351714], [4.376425, 1.552925, 3.937258], [1.270575, 4.094075, 4.351714], [4.094075, 4.376425, 3.937258], [-0.282345, 0.0, 6.216729], [3.105845, 2.8235, 6.216729], [0.0, 0.0, 0.0], [2.8235, 2.8235, 0.0], [0.0, 0.0, 4.144486], [2.8235, 2.8235, 4.144486], [2.8235, 0.0, 2.072243], [0.0, 2.8235, 2.072243], [2.8235, 0.0, 6.216729], [0.0, 2.8235, 6.216729]]}, "structure_after_relaxing_A": {"symbols": ["O", "O", "O", "O", "O", "O", "O", "O", "O", "O", "O", "O", "Hf", "Hf", "Hf", "Hf", "Sr", "Sr", "Sr", "Sr"], "cell": [[5.647, 0.0, 0.0], [0.0, 5.647, 0.0], [0.0, -0.008732, 8.366893]], "positions": [[1.073823, 1.740931, 8.333468], [3.897323, 1.073837, 0.033425], [1.749677, 4.564431, 8.333468], [4.573177, 3.897337, 0.033425], [0.054255, -0.002183, 2.091723], [2.769245, 2.821317, 2.091723], [1.749677, 1.069471, 4.216872], [4.573177, 1.745297, 4.150021], [1.073823, 3.892971, 4.216872], [3.897323, 4.568797, 4.150021], [5.592745, -0.006549, 6.27517], [2.877755, 2.816951, 6.27517], [-0.0, 0.0, 0.0], [2.8235, 2.8235, -0.0], [0.0, -0.004366, 4.183447], [2.8235, 2.819134, 4.183447], [2.810783, -0.002183, 2.091723], [0.012717, 2.821317, 2.091723], [2.836217, -0.006549, 6.27517], [-0.012717, 2.816951, 6.27517]]}}, {"material": "KTa₀.₅Nb₀.₅O₃", "is_an_ordered_model_of_an_alloy": true, "strains_along_the_cell_vectors_in_the_plane_percent": [0.0, 0.0], "principal_strains_in_the_plane_percent": [0.0, 0.0], "strain_along_the_growth_percent": 0.01, "mean_bonds_A": {"Ta–O": 1.995, "Nb–O": 1.998}, "mean_B_O_B_angles_degrees": {"in the plane": 180.0, "across the plane": 180.0}, "electronic_permittivity_r2scan": 5.31, "share_of_exact_exchange": 0.188, "orbitals_of_the_edges_r2scan": {"valence": {"O 2p": 1.0}, "conduction": {"Ta 5d": 0.425, "Nb 4d": 0.57}}, "gap_eV": {"r²SCAN": 2.243, "HSE06": 3.16, "dielectric-dependent hybrid": 3.372, "that hybrid with spin–orbit coupling": 3.288}, "structure_before_relaxing_A": {"symbols": ["O", "O", "O", "O", "O", "O", "O", "O", "O", "O", "O", "O", "Ta", "Nb", "Nb", "Ta", "K", "K", "K", "K"], "cell": [[5.647, 0.0, 0.0], [0.0, 5.647, 0.0], [0.0, 0.0, 7.986]], "positions": [[1.270575, 1.552925, -0.199652], [4.094075, 1.270575, 0.199652], [1.552925, 4.376425, -0.199652], [4.376425, 4.094075, 0.199652], [0.282348, 0.0, 1.9965], [2.541152, 2.8235, 1.9965], [1.270575, 1.552925, 4.192652], [4.094075, 1.270575, 3.793348], [1.552925, 4.376425, 4.192652], [4.376425, 4.094075, 3.793348], [-0.282348, 0.0, 5.9895], [3.105848, 2.8235, 5.9895], [0.0, 0.0, 0.0], [2.8235, 2.8235, 0.0], [0.0, 0.0, 3.993], [2.8235, 2.8235, 3.993], [2.8235, 0.0, 1.9965], [0.0, 2.8235, 1.9965], [2.8235, 0.0, 5.9895], [0.0, 2.8235, 5.9895]]}, "structure_after_relaxing_A": {"symbols": ["O", "O", "O", "O", "O", "O", "O", "O", "O", "O", "O", "O", "Ta", "Nb", "Nb", "Ta", "K", "K", "K", "K"], "cell": [[5.647, 0.0, 0.0], [0.0, 5.647, 0.0], [-1.2e-05, 0.0, 7.986688]], "positions": [[1.410686, 1.41068, 7.986682], [4.236313, 1.410696, -1e-06], [1.410675, 4.236304, 7.986689], [4.236302, 4.23632, 6e-06], [-4e-06, 1e-05, 1.995124], [2.823498, 2.82351, 1.99822], [1.412807, 1.412804, 3.993343], [4.234192, 1.41282, 3.993338], [1.412796, 4.23418, 3.99335], [4.234181, 4.234196, 3.993345], [5.646992, -1e-05, 5.991564], [2.823489, 2.82349, 5.988467], [-0.0, -0.0, -0.0], [2.8235, 2.8235, 0.0], [-6e-06, -0.0, 3.993344], [2.823494, 2.8235, 3.993344], [2.823507, 3e-06, 1.99668], [-1.3e-05, 2.823503, 1.996664], [2.823481, -3e-06, 5.990008], [1e-06, 2.823497, 5.990024]]}}], "superlattice": {"thicknesses_A": {"KTa₀.₅Nb₀.₅O₃": 22.0, "SrHfO₃": 27.2}, "atoms_held": [1, 3, 6, 8, 11, 14, 17, 20, 23, 26, 29, 31, 34, 36, 39, 42, 45, 48, 51, 53, 56, 59, 63, 66, 70, 73, 76, 79, 82, 85, 89, 92, 95, 98, 102, 105, 108, 111, 115, 118], "structure_before_relaxing_A": {"symbols": ["O", "O", "O", "O", "O", "O", "O", "O", "O", "O", "O", "O", "O", "O", "O", "O", "O", "O", "O", "O", "O", "O", "O", "O", "O", "O", "O", "O", "O", "O", "O", "O", "O", "Ta", "Ta", "Ta", "Nb", "Nb", "Nb", "Nb", "Nb", "Ta", "Ta", "Ta", "K", "K", "K", "K", "K", "K", "K", "K", "K", "K", "K", "O", "O", "O", "O", "O", "O", "O", "O", "O", "O", "O", "O", "O", "O", "O", "O", "O", "O", "O", "O", "O", "O", "O", "O", "O", "O", "O", "O", "O", "O", "O", "O", "O", "O", "O", "O", "O", "O", "O", "Hf", "Hf", "Hf", "Hf", "Hf", "Hf", "Hf", "Hf", "Hf", "Hf", "Hf", "Hf", "Hf", "Sr", "Sr", "Sr", "Sr", "Sr", "Sr", "Sr", "Sr", "Sr", "Sr", "Sr", "Sr", "Sr"], "cell": [[5.647, 0.0, 0.0], [0.0, 5.647, 0.0], [-3.3e-05, -0.028379, 49.155794]], "positions": [[1.410665, 1.382301, 49.155788], [1.410686, 1.41068, 7.986682], [1.410674, 1.41068, 15.97337], [4.236301, 1.410696, 7.986687], [4.236289, 1.410696, 15.973375], [1.410687, 4.236304, 1e-06], [1.410675, 4.236304, 7.986689], [1.410663, 4.236304, 15.973377], [4.23629, 4.23632, 7.986694], [4.236278, 4.23632, 15.973382], [5.646996, 1e-05, 1.995124], [5.646984, 1e-05, 9.981812], [5.646972, 1e-05, 17.9685], [2.823498, 2.82351, 1.99822], [2.823486, 2.82351, 9.984908], [2.823474, 2.82351, 17.971596], [1.412807, 1.412804, 3.993343], [1.412795, 1.412804, 11.980031], [1.412783, 1.412804, 19.966719], [4.234192, 1.41282, 3.993338], [4.23418, 1.41282, 11.980026], [4.234168, 1.41282, 19.966714], [1.412796, 4.23418, 3.99335], [1.412784, 4.23418, 11.980038], [1.412772, 4.23418, 19.966726], [4.234181, 4.234196, 3.993345], [4.234169, 4.234196, 11.980033], [4.234157, 4.234196, 19.966721], [5.646992, -1e-05, 5.991564], [5.64698, -1e-05, 13.978252], [2.823489, 2.82349, 5.988467], [2.823477, 2.82349, 13.975155], [2.823465, 2.82349, 21.961843], [0.0, -0.0, 0.0], [5.646988, -0.0, 7.986688], [5.646976, -0.0, 15.973376], [2.823488, 2.8235, 7.986688], [2.823476, 2.8235, 15.973376], [5.646994, -0.0, 3.993344], [5.646982, -0.0, 11.980032], [5.64697, -0.0, 19.96672], [2.823494, 2.8235, 3.993344], [2.823482, 2.8235, 11.980032], [2.82347, 2.8235, 19.96672], [2.823507, 3e-06, 1.99668], [2.823495, 3e-06, 9.983368], [2.823483, 3e-06, 17.970056], [5.646987, 2.823503, 1.996664], [5.646975, 2.823503, 9.983352], [5.646963, 2.823503, 17.97004], [2.823481, -3e-06, 5.990008], [2.823469, -3e-06, 13.976696], [1e-06, 2.823497, 5.990024], [5.646989, 2.823497, 13.976712], [5.646977, 2.823497, 21.9634], [1.07379, 1.74748, 24.02169], [1.07379, 1.738748, 32.388583], [1.07379, 1.730016, 40.755476], [3.89729, 1.071654, 24.08854], [3.89729, 1.062922, 32.455433], [3.89729, 1.05419, 40.822326], [3.897323, 1.073837, 0.033425], [1.749644, 4.57098, 24.02169], [1.749644, 4.562248, 32.388583], [1.749644, 4.553516, 40.755476], [4.573144, 3.895154, 24.08854], [4.573144, 3.886422, 32.455433], [4.573144, 3.87769, 40.822326], [4.573177, 3.897337, 0.033425], [0.054222, -0.004366, 26.146838], [0.054222, -0.013098, 34.513731], [0.054222, -0.02183, 42.880624], [2.769212, 2.819134, 26.146838], [2.769212, 2.810402, 34.513731], [2.769212, 2.80167, 42.880624], [1.749644, 1.067288, 28.271987], [1.749644, 1.058556, 36.63888], [1.749644, 1.049824, 45.005773], [4.573144, 1.743114, 28.205136], [4.573144, 1.734382, 36.572029], [4.573144, 1.72565, 44.938922], [1.07379, 3.890788, 28.271987], [1.07379, 3.882056, 36.63888], [1.07379, 3.873324, 45.005773], [3.89729, 4.566614, 28.205136], [3.89729, 4.557882, 36.572029], [3.89729, 4.54915, 44.938922], [5.592712, 0.0, 21.963392], [5.592712, -0.008732, 30.330285], [5.592712, -0.017464, 38.697178], [5.592712, -0.026196, 47.064071], [2.877722, 2.814768, 30.330285], [2.877722, 2.806036, 38.697178], [2.877722, 2.797304, 47.064071], [5.646967, -0.002183, 24.055115], [5.646967, -0.010915, 32.422008], [5.646967, -0.019647, 40.788901], [2.823467, 2.821317, 24.055115], [2.823467, 2.812585, 32.422008], [2.823467, 2.803853, 40.788901], [2.8235, 2.8235, -0.0], [5.646967, -0.006549, 28.238562], [5.646967, -0.015281, 36.605455], [5.646967, -0.024013, 44.972348], [2.823467, 2.816951, 28.238562], [2.823467, 2.808219, 36.605455], [2.823467, 2.799487, 44.972348], [2.81075, -0.004366, 26.146838], [2.81075, -0.013098, 34.513731], [2.81075, -0.02183, 42.880624], [0.012684, 2.819134, 26.146838], [0.012684, 2.810402, 34.513731], [0.012684, 2.80167, 42.880624], [2.836184, 0.0, 21.963392], [2.836184, -0.008732, 30.330285], [2.836184, -0.017464, 38.697178], [2.836184, -0.026196, 47.064071], [5.63425, 2.814768, 30.330285], [5.63425, 2.806036, 38.697178], [5.63425, 2.797304, 47.064071]]}, "structure_after_relaxing_A": {"symbols": ["O", "O", "O", "O", "O", "O", "O", "O", "O", "O", "O", "O", "O", "O", "O", "O", "O", "O", "O", "O", "O", "O", "O", "O", "O", "O", "O", "O", "O", "O", "O", "O", "O", "Ta", "Ta", "Ta", "Nb", "Nb", "Nb", "Nb", "Nb", "Ta", "Ta", "Ta", "K", "K", "K", "K", "K", "K", "K", "K", "K", "K", "K", "O", "O", "O", "O", "O", "O", "O", "O", "O", "O", "O", "O", "O", "O", "O", "O", "O", "O", "O", "O", "O", "O", "O", "O", "O", "O", "O", "O", "O", "O", "O", "O", "O", "O", "O", "O", "O", "O", "O", "Hf", "Hf", "Hf", "Hf", "Hf", "Hf", "Hf", "Hf", "Hf", "Hf", "Hf", "Hf", "Hf", "Sr", "Sr", "Sr", "Sr", "Sr", "Sr", "Sr", "Sr", "Sr", "Sr", "Sr", "Sr", "Sr"], "cell": [[5.647, 0.0, 0.0], [0.0, 5.647, 0.0], [-3.3e-05, -0.028379, 49.155794]], "positions": [[1.24092, 1.488207, 48.980727], [1.410686, 1.41068, 7.986682], [1.409857, 1.411239, 15.973159], [4.236301, 1.410696, 7.986687], [4.236116, 1.410644, 15.973804], [1.514549, 4.405997, -0.177078], [1.410675, 4.236304, 7.986689], [1.410669, 4.235867, 15.971735], [4.23629, 4.23632, 7.986694], [4.236841, 4.234966, 15.974196], [5.655328, 0.000862, 1.953361], [5.646984, 1e-05, 9.981812], [5.648891, -0.001473, 17.965746], [2.815824, 2.825491, 2.037671], [2.823486, 2.82351, 9.984908], [2.819922, 2.823794, 17.96929], [1.410601, 1.406035, 3.996967], [1.412795, 1.412804, 11.980031], [1.448989, 1.376429, 19.997789], [4.241589, 1.410984, 3.991766], [4.23418, 1.41282, 11.980026], [4.230246, 1.41065, 19.976233], [1.405469, 4.237134, 3.997339], [1.412784, 4.23418, 11.980038], [1.416024, 4.237265, 19.988479], [4.23677, 4.24215, 3.992115], [4.234169, 4.234196, 11.980033], [4.194728, 4.27065, 19.9914], [5.645846, 0.000317, 5.987185], [5.64698, -1e-05, 13.978252], [2.824605, 2.823763, 5.998801], [2.823477, 2.82349, 13.975155], [2.831355, 2.81596, 21.92481], [-0.003416, 0.000903, -0.0226], [5.646988, 0.0, 7.986688], [5.647208, -0.000227, 15.972613], [2.823488, 2.8235, 7.986688], [2.823328, 2.823431, 15.970805], [5.646174, -0.000537, 4.004528], [5.646982, 0.0, 11.980032], [5.651298, -4.9e-05, 19.980195], [2.8214, 2.82296, 3.980611], [2.823482, 2.8235, 11.980032], [2.828859, 2.823416, 19.97609], [2.823272, -0.000549, 2.001856], [2.823495, 3e-06, 9.983368], [2.824144, -0.000235, 17.948152], [5.644878, 2.82302, 2.001742], [5.646975, 2.823503, 9.983352], [5.64789, 2.822978, 17.964099], [2.823383, -3e-06, 5.993047], [2.823469, -3e-06, 13.976696], [-0.000569, 2.823497, 5.993055], [5.646989, 2.823497, 13.976712], [5.648859, 2.82525, 22.016767], [1.134813, 1.685617, 24.159172], [1.07379, 1.738748, 32.388583], [1.074011, 1.728885, 40.75811], [3.917278, 1.089884, 24.023651], [3.89729, 1.062922, 32.455433], [3.897113, 1.053573, 40.820083], [4.126564, 1.239543, -0.146287], [1.734068, 4.555828, 23.992422], [1.749644, 4.562248, 32.388583], [1.748653, 4.553032, 40.757374], [4.509014, 3.959333, 24.184389], [4.573144, 3.886422, 32.455433], [4.57351, 3.877275, 40.819385], [4.407417, 4.1285, -0.148563], [0.034052, -0.012689, 26.155641], [0.054222, -0.013098, 34.513731], [0.04445, -0.022331, 42.882004], [2.79216, 2.820886, 26.154331], [2.769212, 2.810402, 34.513731], [2.777401, 2.804223, 42.875722], [1.749525, 1.068537, 28.263894], [1.749644, 1.058556, 36.63888], [1.752088, 1.044378, 44.992871], [4.575044, 1.744835, 28.21934], [4.573144, 1.734382, 36.572029], [4.57562, 1.725994, 44.945447], [1.075058, 3.892133, 28.274697], [1.07379, 3.882056, 36.63888], [1.067943, 3.869892, 44.9954], [3.894879, 4.570476, 28.215816], [3.89729, 4.557882, 36.572029], [3.895843, 4.552142, 44.947682], [5.63257, -0.000601, 21.920123], [5.598617, -0.009055, 30.333578], [5.592712, -0.017464, 38.697178], [5.617329, -0.022272, 47.070679], [2.87362, 2.811941, 30.333235], [2.877722, 2.806036, 38.697178], [2.855334, 2.798762, 47.038917], [5.6498, -0.002495, 24.086735], [5.646967, -0.010915, 32.422008], [5.646394, -0.020067, 40.786615], [2.822455, 2.82212, 24.079562], [2.823467, 2.812585, 32.422008], [2.823745, 2.803677, 40.785846], [2.821923, 2.82473, -0.033976], [5.6465, -0.005633, 28.244605], [5.646967, -0.015281, 36.605455], [5.647431, -0.024372, 44.968371], [2.825198, 2.818647, 28.242473], [2.823467, 2.808219, 36.605455], [2.821787, 2.799076, 44.965583], [2.818535, -0.001324, 26.121628], [2.81075, -0.013098, 34.513731], [2.813949, -0.023764, 42.877423], [0.007727, 2.823983, 26.161861], [0.012684, 2.810402, 34.513731], [0.009464, 2.799934, 42.877334], [2.829488, 0.004105, 22.000573], [2.833304, -0.00564, 30.327629], [2.836184, -0.017464, 38.697178], [2.827014, -0.028899, 47.064638], [5.636563, 2.816929, 30.332364], [5.63425, 2.806036, 38.697178], [5.638591, 2.794762, 47.06478]]}}, "run_times": ["r²SCAN relaxation of a strained layer in the DFT code, 4 runs (20 atoms): 31 to 90 s each on 16 vCPUs (AMD EPYC, Intel Xeon).", "r²SCAN bands and permittivity of a strained layer in the DFT code, 2 runs (20 atoms): 55 to 114 s each on 16 vCPUs (AMD EPYC).", "r²SCAN, HSE06, dielectric-dependent hybrid and spin–orbit levels of a strained layer in the DFT code, 2 runs (20 atoms): 58 to 149 s each on 16 vCPUs (AMD EPYC).", "r²SCAN relaxation of the superlattice (120 atoms): 291 s on 16 vCPUs (AMD EPYC)."]}